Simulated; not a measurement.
{"formula": "Pd2Cu2Ag7", "space_group": "C2/m", "property": "Bader charges", "method": {"name": "r²SCAN, with Bader's analysis of the density", "program": "our DFT code", "known_error": "In our tests on over 100 crystals, our DFT code's and VASP's mean charges of an element differed by 0.01 e in the median, and by about 0.3 e at most, in perchlorates, where our DFT code's match a calculation with all the electrons."}, "notes": ["Sites are numbered by element in the order of the structure's list, and are given only where an element's atoms differ by 0.05 e or more.", "A Bader charge is not an oxidation state: in a salt it's usually smaller, and in an alloy it also counts how the atoms share the space.", "Our own script averages the atoms' charges, and gives any maximum of the density on a bond between two like atoms of a non-metal or metalloid to those atoms.", "Electrons between the atoms, as in an electride, count as an atom's unless the density has a maximum there."], "structure": {"cell": {"a": 7.15, "b": 7.625, "c": 6.759, "beta": 103.3}, "sites": [["Pd", "4i", 0.4051, 0, 0.6568], ["Cu", "4g", 0, 0.3295, 0], ["Ag", "2c", 0, 0, 0.5], ["Ag", "4i", 0.1564, 0, 0.9193], ["Ag", "8j", 0.2367, 0.3114, 0.7037]], "relaxed_in": "r²SCAN", "starting_structure": "a calculated one from the Alexandria database"}, "values": {"mean_charges_e": {"Pd": -0.29, "Cu": 0.16, "Ag": 0.04}, "charges_of_unlike_sites_e": {"Ag1": 0.09, "Ag2": 0.0, "Ag3": 0.04}, "mean_basin_volumes_Å3": {"Pd": 16.6, "Cu": 12.6, "Ag": 17.3}}, "ground_state": {"method": "r²SCAN", "program": "our DFT code", "energy_above_hull_meV_per_atom": 103, "magnetic_order": "none"}, "run_times": {"this_property": ["Our DFT code, r²SCAN single point with Bader charges (11 atoms, 605 k-points): 38 s on 16 vCPUs (Intel Xeon)."]}}